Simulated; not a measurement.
{"step": "CHC(C)OH* → CHC(C)O* + H*", "face": "Cu(111)", "about": "Part of a network of reactions for the thermal atomic layer deposition of Cu on itself. The slab was cut from the crystal at rev-vdW-DF2's lattice (a = 3.608 Å), and is 6.2 Å thick, with its lowest 50% of atoms held. In rev-vdW-DF2's tests of this slab with Cl, CO and an adatom, a finer k-mesh than the energies' moved an energy of adsorption by up to 0.02 eV (1.4%), a wider cell (where the site was the same) by 0.03 eV (2.2%), and more held layers by 0.04 eV (3.0%), where the percentages are of those energies' mean size.", "method": "Plane-wave PAW DFT in our DFT code. rev-vdW-DF2 made the structures and vibrations, from starts that learned potentials proposed, and r²SCAN+rVV10, optB88-vdW and RPBE are single points on those structures. optB88-vdW is close kin to rev-vdW-DF2, so their agreement shows little, and RPBE has no dispersion, so it binds large fragments too weakly. A star marks what is adsorbed. Each fragment is alone in its cell on a clean face, where a film that grows is crowded and rough. Energies are electronic, with no zero-point energy unless they say so. The slab is Cu64, with its lowest 32 atoms held, in a cell of 0.90 nm² by 22.5 Å, with a dipole correction. Its k-mesh is 2×2 shifted for structures and 4×4 shifted for energies, which are extrapolated from a Gaussian smearing of 0.2 eV. Each energy had a search for lower electronic states. rev-vdW-DF2's also tested for a magnet, and the other methods have spin only where it found one. Wavenumbers are with the slab held still, so by the reduced mass the stretch of a bond to one of its atoms is too low, by up to about half where that atom is much the lighter. Reactants and products are each at their lowest found, and apart, from runs that aren't among those timed here. Atoms count as bonded within 1.22 times the sum of their covalent radii plus 0.1 Å, and hollows of different stacking aren't told apart.", "search": "The learned potential PET-MAD began 18 scans and 40 guesses with the bonds half made, and refined the lowest, which it also tried at 24 other places. Another learned potential climbed from 32 copies of the lowest tops. DFT tried 4 of the lowest paths, and a lower one may exist. Moves between sites and conformers are taken to be faster than the step. One calculator jumped between all these structures, which is the likely cause of any warning on its trajectory's energy.", "known_errors": ["Against 15 barriers of small molecules on Ru, Rh, Ir and NiAl, derived from measurements (three are those of functionals that match molecular beams, one of them RPBE), the mean absolute error was 0.41 eV (46% of the mean size) in rev-vdW-DF2, 0.50 (55%) in r²SCAN+rVV10, 0.35 (39%) in optB88-vdW and 0.16 (18%) in RPBE. On average rev-vdW-DF2 put the 7 from the gas 0.56 eV (77%) too low, the 5 splittings on the surface 0.29 eV (31%) too low and the 3 recombinations 0.28 eV (22%) too high. In rev-vdW-DF2, 29 differences between them of over 0.2 eV (0.87 on average) were 58% off, and 86% had the right sign. So rev-vdW-DF2 missed our pass mark (0.2 eV and 25%, with differences under 50% off and 85% right in sign). RPBE met it. Trends between faces are barely tested. No measured case had a halogen, a precursor or a large ligand, or was on Mo or a silicide.", "A random 162 steps were searched again on PET-MAD alone, about three times as hard and from another seed. In rev-vdW-DF2 its top was over 0.1 eV lower (about 14% of a typical barrier) in 24, and that much higher in 11. Only 10 of the lower ones were converged saddles that lead to the products, and those were at most 0.5 eV lower.", "As a test of the program alone, VASP made r²SCAN+rVV10 single points on the same structures for 1099 steps of smaller fragments without spin. Its barriers differed from our DFT code's by a mean 0.004 eV (0.6% of their mean size), and by at most 0.03."], "outcome": "The top is a saddle that was converged on DFT's forces, with a negative curvature along its mode. DFT relaxations from its two sides gave the structures before and after it. Those could stop at 0.05 eV/Å, so either may be a shelf and no true minimum.", "top_above_the_reactants_eV": {"rev-vdW-DF2": 1.68, "r²SCAN+rVV10": 1.8, "optB88-vdW": 1.71, "RPBE": 1.73, "range": "0.12 eV, 7% of their mean size (0.12 eV without RPBE)"}, "reaction_energy_eV": {"rev-vdW-DF2": 0.75, "r²SCAN+rVV10": 0.73, "optB88-vdW": 0.75, "RPBE": 0.68, "range": "0.07 eV, 10% of their mean size (0.02 eV without RPBE)", "signs": "agree"}, "rates": {"about": "By transition-state theory, at kT/h over the highest in free energy of the top and the two sides, with no tunnelling, diffusion or count of equivalent paths. Where two fragments meet, a constant is per site, and is to be multiplied by both coverages. The adsorbate's atoms vibrate harmonically on a rigid slab, with imaginary modes and those under 50 cm⁻¹ raised to that, which understates the entropy of what is loosely bound.", "°C": [200, 300, 400], "forward": {"rev-vdW-DF2_zero_point_change_to_the_top_eV": -0.26, "rev-vdW-DF2_prefactor_over_the_top_at_300_°C_per_s": "1.2e+13", "log10_rate_constant_per_s": {"rev-vdW-DF2": [-2.2, 0.6, 2.5], "r²SCAN+rVV10": [-3.3, -0.4, 1.7], "optB88-vdW": [-2.4, 0.4, 2.4], "RPBE": [-2.6, 0.2, 2.2], "range": [1.1, 1.0, 0.8], "range_without_RPBE": [1.1, 1.0, 0.8]}}, "backward": {"rev-vdW-DF2_zero_point_change_to_the_top_eV": -0.09, "rev-vdW-DF2_prefactor_over_the_top_at_300_°C_per_s": "9.3e+12", "log10_rate_constant_per_s": {"rev-vdW-DF2": [3.8, 5.5, 6.7], "r²SCAN+rVV10": [2.4, 4.3, 5.7], "optB88-vdW": [3.6, 5.3, 6.5], "RPBE": [2.6, 4.5, 5.8], "range": [1.4, 1.2, 1.0], "range_without_RPBE": [1.4, 1.2, 1.0]}}}, "in_rev-vdW-DF2": {"apart": {"CHC(C)OH*": "C to 3 Cu (×2); C to 1 Cu", "CHC(C)O*": "C to 3 Cu (×2)", "H*": "H to 3 Cu"}, "along_the_path": {"before": {"eV_against_the_top_on_the_structures_mesh": -1.7, "parting_O5–H6_Å": 0.98, "bonded": "C to 3 Cu (×2); C to 1 Cu"}, "top": {"eV_against_the_top_on_the_structures_mesh": 0.0, "parting_O5–H6_Å": 1.48, "bonded": "C to 3 Cu; C to 1 Cu; C to 2 Cu; H to 1 Cu"}, "after": {"eV_against_the_top_on_the_structures_mesh": -0.86, "parting_O5–H6_Å": 3.84, "bonded": "C to 3 Cu (×2); H to 3 Cu"}}, "at_the_top": {"bonds_to_the_slab_Å": {"C1–Cu(s)": [1.94, 2.02, 2.05], "C2–Cu(s)": [2.33], "C3–Cu(s)": [2.01, 2.07], "H6–Cu(s)": [1.79]}, "own_bonds_Å": {"C1–C2": 1.4, "C2–C3": 1.47, "C3–H4": 1.1, "C2–O5": 1.28}, "bader_charge_e": -0.96, "bader_charges_e": {"C1": -0.49, "C2": 0.75, "C3": -0.33, "H4": 0.07, "O5": -1.05, "H6": 0.09}, "work_function_eV": {"clean": 5.02, "with_it": 5.32}, "d_band_centre_of_the_bonded_atoms_when_clean_eV": -2.44, "largest_move_of_a_slab_atom_Å": 0.23, "wavenumbers_cm-1": "1220i 104 149 241 252 298 355 415 420 519 558 735 811 918 976 1104 1496 3019", "structure_Å": "C1 0.00 0.00 1.32; C2 -0.66 -1.03 1.99; C3 -1.90 -0.29 1.70; H4 -2.38 0.28 2.50; O5 -0.40 -2.18 2.47; H6 0.12 -2.96 1.33; Cu(s) 0.07 -1.38 -0.20; Cu(s) -1.34 0.95 0.14; Cu(s) 1.28 0.91 0.17; Cu(s) -2.63 -1.30 0.13; Cu(s) 1.24 -3.55 0.07"}}, "run_times": ["a search for a fragment's poses with the learned potential PET-MAD (70 atoms): 337 s on 16 vCPUs (AMD EPYC).", "a search for a step's saddles with the learned potential PET-MAD (70 atoms): 1,847 s on 16 vCPUs (Intel Xeon).", "rev-vdW-DF2 search for a saddle and its ends in our DFT code, with the learned potential PET-MAD choosing the steps, 2 runs (70 atoms): 901 to 1,262 s each on 16 vCPUs (AMD EPYC, Intel Xeon).", "rev-vdW-DF2 relaxation of a slab in our DFT code (64 atoms): 33 s on 16 vCPUs (AMD EPYC).", "rev-vdW-DF2 single point on a slab in our DFT code, with a search for lower electronic states, 3 runs (64 to 70 atoms): 61 to 339 s each on 16 vCPUs (AMD EPYC, Intel Xeon).", "r²SCAN+rVV10 single point on a slab in our DFT code, with a search for lower electronic states, 2 runs (64 to 70 atoms): 156 to 252 s each on 16 vCPUs (AMD EPYC, Intel Xeon).", "optB88-vdW single point on a slab in our DFT code, with a search for lower electronic states, 2 runs (64 to 70 atoms): 51 to 289 s each on 16 vCPUs (AMD EPYC, Intel Xeon).", "RPBE single point on a slab in our DFT code, with a search for lower electronic states, 2 runs (64 to 70 atoms): 42 to 183 s each on 16 vCPUs (AMD EPYC, Intel Xeon).", "searches for saddles and their ends with a learned potential, and not DFT (70 atoms): 22 s on one shared H100.", "rev-vdW-DF2 force constants of an adsorbate by finite differences in our DFT code (70 atoms): 1,009 s on 16 vCPUs (Intel Xeon)."]}